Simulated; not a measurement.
{"formula": "SnP", "space_group": "P4/mmm", "property": "plasma frequency and Fermi velocity", "method": {"name": "r²SCAN", "program": "The DFT code and BoltzTraP2 26.3.1", "known_error": "In our tests on 28 metals, its plasma frequencies missed the measured ones by 13% in the median and were mostly too high, most of all in the magnets Fe and FeSn, at 1.7 and 2.6 times the measured."}, "notes": ["BoltzTraP2 interpolated the bands from 220 irreducible k-points. The sums over the Fermi surface are at 300 K, without spin–orbit coupling. The plasma frequency is Drude's, unscreened. All electrons are taken to have one mean free path λ, which isn't calculated. Correlations that make electrons heavier are left out."], "caution": "The crystal's structure or ground state is in some doubt; see the notes after the results.", "values": {"plasma_frequency_eV": 5.21, "rms_fermi_velocity_1e5_m_per_s": 10.0, "resistivity_times_mean_free_path_1e-16_ohm_m2": 19.5, "lowest_plasma_frequency_eV": 4.09, "highest_plasma_frequency_eV": 5.69, "resistivity_times_mean_free_path_along_best_axis_1e-16_ohm_m2": 15.6, "resistivity_times_mean_free_path_along_worst_axis_1e-16_ohm_m2": 38.8}, "structure": {"cell": {"a": 3.926, "c": 5.971}, "sites": [["Sn", "2g", 0, 0, 0.2458], ["P", "2h", 0.5, 0.5, 0.3187]], "relaxed_in": "r²SCAN", "starting_structure": "a calculated one from the Alexandria database"}, "ground_state": {"method": "r²SCAN", "program": "dft", "energy_above_hull_meV_per_atom": 58, "magnetic_order": "none"}, "notes_on_the_results": {"notes": ["The plasma frequency is 5.69 eV in the ab plane and 4.09 along c, with a root mean square of 5.21. On their own k-mesh, these sums have 0.24 states per eV and atom at the Fermi level.", "The resistivity times λ is 15.6 × 10⁻¹⁶ Ω m² in the ab plane and 38.8 along c, with a harmonic mean of 19.5.", "The remaining notes are on the crystal's structure and ground state.", "The crystal lies 58 meV per atom above another structure of this formula, one from our own calculations in space group P-3.", "Another structure of this formula, a measured one (COD 4343767) in space group I4mm, lies 17 meV per atom below the crystal."]}, "run_times": {"this_property": ["r²SCAN single point with band energies, 3 runs (4 atoms, 490 k-points): from 9 s (bands at 90 k-points) to 17 s (bands at 320 k-points) on 4 vCPUs (Intel Xeon), summing to 37 s.", "BoltzTraP2, band interpolation and Boltzmann transport, 2 runs (4 atoms, 4 bands): 6 s (90 irreducible k-points) and 8 s (220 irreducible k-points) on 4 vCPUs (AMD EPYC).", "Together these used 3.4 vCPU-minutes."]}}